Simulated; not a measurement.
{"formula": "MnNpF6", "space_group": "Fm-3m", "property": "magnetic ground state among collinear orders", "method": {"name": "r²SCAN+U (U = 1.7 eV on Mn)", "program": "dft", "known_error": "On oxides and halides with a U in our tests, it told rightly whether a magnet has a net moment or is an antiferromagnet in 158 of 184, missed measured ordered moments by 0.3 μB on average, and gave an order to 10 of 11 that really have none."}, "notes": ["The moments are spins alone, and a site's is that within a sphere whose radius is about 0.4 of its atom's shortest bond.", "The values with spin–orbit coupling rest on a further run, with no atom moved and the spins started along c. All the others leave it out. A small change in an actinide's spin doesn't show that the coupling matters little.", "A partly filled 5f shell has several states in r²SCAN, and a calculation can end in one that is up to 0.1 eV per atom above the lowest, with another gap and another ranking of the magnetic orders.", "The moments on neptunium are the spins alone, without the orbital moment, which opposes the spin and is usually as large or larger. The real moments on neptunium, and their order, may be quite different, or they may vanish.", "r²SCAN puts the filled 5f levels of neptunium too high and the empty ones too low, so the real gap may be much wider than r²SCAN's, as it was by 1.5 to 2 eV in our tests of three dioxides.", "With spin–orbit coupling a gap in r²SCAN+U is usually too narrow, so it needn't be nearer the real one than the gap without."], "caution": "Some of these results are doubtful; see the notes after them.", "values": {"magnetic_order": "antiferromagnetic", "kind_of_order_is_decided_in_this_method": false, "net_moment_μB_per_formula_unit": 0.0, "site_moments_μB": {"Mn": [4.25, -4.25], "Np": [2.57, -2.57]}, "with_spin_orbit": {"sizes_of_spin_moments_μB": {"Mn": 4.25, "Np": 2.44}}, "without_it_on_the_same_k_points": {"sizes_of_spin_moments_μB": {"Mn": 4.25, "Np": 2.57}}, "list_of_orders_from_another_structure_or_filling": [{"order": "the ground state's order (spins opposed in 2/3 of the Mn–Np pairs at 4.26 Å)", "energy_meV_per_magnetic_atom": -469}, {"order": "spins opposed in half of the Mn–Np pairs at 4.26 Å", "energy_meV_per_magnetic_atom": -297}, {"order": "spins opposed in 1/3 of the Mn–Np pairs at 4.26 Å", "energy_meV_per_magnetic_atom": -158}, {"order": "parallel spins", "energy_meV_per_magnetic_atom": 0}, {"order": "Mn opposed to Np (spins opposed in all of the Mn–Np pairs at 4.26 Å)", "energy_meV_per_magnetic_atom": 54}]}, "structure": {"cell": {"a": 8.552}, "sites": [["Mn", "4a", 0, 0, 0], ["Np", "4b", 0.5, 0.5, 0.5], ["F", "24e", 0.2459, 0, 0]], "relaxed_in": "r²SCAN+U (U = 1.7 eV on Mn)", "starting_structure": "a calculated one from the Alexandria database"}, "ground_state": {"method": "r²SCAN+U", "program": "dft", "energy_above_hull_meV_per_atom": 31}, "notes_on_the_results": {"notes": ["A like structure relaxes to a lower minimum, which may have another magnetic order, so the kind of order isn't decided.", "By their coarse meshes of k-points, the list's energies can be several meV off.", "Another structure of this formula, one from Alexandria in space group Fm-3m, which starts out like the crystal and relaxes to a lower minimum, lies 5 meV per atom below the crystal.", "Spins are opposed in 2/3 of the Mn–Np pairs at 4.28 Å and in 2/3 of the Mn–Mn pairs at 6.05 Å. The spins form alternating (110) layers, 3.0 Å apart. The pairs that F bridges at over 140° are Mn–F–Np at 4.28 Å (180°), 2/3 opposed.", "This is the lowest state found from 13 collinear starts. The list's distances and energies, per Mn or Np atom, are from rougher runs with fewer k-points, on the structure to which parallel spins first relaxed. With the full k-points, this state lies 87 meV per Mn or Np atom below parallel spins. In the list, the states at −297, 0 and +54 are metals.", "The starting structure's symmetry leaves electrons in a partly filled degenerate level, which this order's lower symmetry splits. Parallel spins weren't found with it split alike, so the difference between the two isn't a coupling of spins alone.", "The list is from before parallel spins gained 384 meV per Mn or Np atom, so its differences hold much of that gain, and aren't couplings of the spins."]}}